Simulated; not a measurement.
{"formula": "MgCu4P2", "space_group": "R-3m", "property": "band gap", "method": {"name": "HSE06, without phonons or spin–orbit coupling", "program": "dft", "known_error": "In our tests HSE06 closed several narrow gaps, of up to 0.3 eV, and an optical one of 0.75 eV. A zero can also be false where the real crystal has a lower symmetry."}, "caution": "The crystal's structure or ground state is in some doubt; see the notes after the results.", "structure": {"cell": {"a": 3.964, "c": 21.073}, "sites": [["Mg", "3a", 0, 0, 0], ["Cu", "6c", 0, 0, 0.1434], ["Cu", "6c", 0, 0, 0.4224], ["P", "6c", 0, 0, 0.2547]], "relaxed_in": "r²SCAN", "starting_structure": "a calculated one from the Alexandria database"}, "values": {"band_gap_eV": 0.0}, "ground_state": {"method": "r²SCAN", "program": "dft", "energy_above_hull_meV_per_atom": 66, "band_gap_eV": 0.0, "magnetic_order": "none"}, "notes_on_the_results": {"notes": ["The remaining notes are on the crystal's structure and ground state.", "Another structure of this formula, one built by analogy with a form of CaCu₄P₂, in space group P4_2/mnm, lies 56 meV per atom below the crystal."]}, "run_times": {"this_property": ["HSE06 single point with band energies (7 atoms, 196 k-points, bands at 3 k-points): 34 s on 16 vCPUs (Intel Xeon)."]}}